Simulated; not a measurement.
{"title": "On δ-ZnCl₂(100), one Zn atom takes 1 TMEDA", "sort": "ligand addition", "process": "A model of a step in thermal atomic layer etching. Materials and reagents are varied systematically, so this pair needn't be a known or workable etch.", "surface": "δ-ZnCl₂(100). The reacting atom is one of the top Zn atoms, chosen for its low coordination. It starts with 4 Cl as neighbours, of which no Cl is terminal.", "notation": "Each energy is that of its equation's right side less the left, so it's negative where energy is released. What isn't in square brackets is a gas. TMEDA is tetramethylethylenediamine.", "series": [{"series": "On chlorides, heavier halides and chlorinated surfaces, a metal atom takes 1 TMEDA", "what_changes": "the surface", "here": "δ-ZnCl₂(100)"}, {"series": "On δ-ZnCl₂(100), one Zn atom takes 1 of a neutral base", "what_changes": "the ligand", "here": "TMEDA"}], "method": {"slab": "The slab was cut from the crystal, at r²SCAN+rVV10's lattice, as a stoichiometric and nonpolar one whose ending the learned potential PET-MAD chose. Both its sides were relaxed in r²SCAN+rVV10 before its lowest atoms were held. For this record DFT relaxed all but the 25 held atoms of the slab's 72 (Zn₂₄Cl₄₈), in a periodic cell of 14.26 by 14.26 Å at 64° (1.82 nm²) that is 30 Å high.", "dft": "Plane-wave PAW DFT in our DFT code, with a cutoff of 570 eV (around which the plane waves fade out), the Γ point alone, Gaussian smearing of 0.02 eV and a dipole correction. Each gas is one molecule in a box, at the same cutoff. Structures were converged on r²SCAN+rVV10's own forces, to 0.03 eV/Å unless a doubt says otherwise, by our optimiser, in which a learned potential only chooses the next point. Each energy is then a single point with a search for lower electronic states, magnetic ones included. The values in HSE06-D3(BJ), rev-vdW-DF2, RPBE and ωB97M-V are such single points on r²SCAN+rVV10's structures, and not those methods' own minima or saddles. RPBE has no dispersion term, so can put a state that dispersion binds, as it does a large adsorbed molecule, far too high.", "search": "Each changed surface was searched with the potential PET-MAD-S 1.6, learned from r²SCAN without spin, with D3(BJ) added, in 144 to 960 relaxations from random starts, short hot dynamics, ligands placed anew and hops of anions. Only forms in which every ligand is whole and bonded to the reacting atom, and no other metal atom has moved by over 1.6 Å, were counted. Those counts include a deeper search, from new starts and with more moves of anions, for the surface without its Zn atom and 2 Cl. The vacancy was also searched without the limit on moves. Molecules' shapes and spins were searched with the learned potential OrbMol-v2. DFT relaxed the lowest one or few of each, and its own lowest is given. A lower form may exist.", "crystal": "The bulk crystal is ZnCl₂ in the space group Pna2_1, relaxed in r²SCAN+rVV10, with a 4×3×4 mesh of k-points."}, "known_errors": ["This sort of step hasn't been checked against measurements on surfaces.", "A search with twice the effort and another seed led DFT to a form of one of the changed surfaces over 0.1 eV lower in 11 of 46 repeated cases (by up to 1.33 eV). Those repeats were made without any deeper search. On halides, slabs with 1.5 to 2.1 times the atoms changed 12 cases' energies by 0.076 eV on average (2.1% of their mean size), and by at most 0.22. VASP, on the same structures and where it found the same total moments, changed 26 cases' energies by 0.035 eV on average (1.3% of their mean size), and by at most 0.18. A finer k-mesh changed 24 cases' energies by 0.007 eV on average (0.2% of their mean size), and by at most 0.08.", "With two or more ligands on the atom, one search alone can miss a far lower form. ", "Molecules and crystals passed our check of the changes between like cases, against measured or tabulated enthalpies, which include the vibrations that these energies lack. r²SCAN+rVV10's mean errors, with their shares of the enthalpies' mean size, were 0.17 eV (5%) for 19 sublimations of halides, 0.10 eV (9%) for 13 gaseous dimers and adducts, 0.31 eV (33%) for 9 gas reactions that each exchange two to four F for Cl (half of it from InF₃ alone) and 0.33 eV (35%) for 4 reactions that form gaseous acetylacetonates. In the first two groups its values mostly lie above the enthalpies. On r²SCAN+rVV10's structures the four shares were 4, 8, 50 and 52% in HSE06-D3(BJ); 11, 10, 39 and 46% in rev-vdW-DF2; 43, 42, 41 and 53% in RPBE; 4, 5, 35 and 24% in ωB97M-V.", "Energies are electronic ones, extrapolated to no smearing, with no zero-point, thermal or entropy terms and no spin–orbit coupling. They hold for this slab and coverage, and the slab's size wasn't varied for this case.", "These are differences between minima. No barrier was calculated, nor any decomposition of the ligands, and each gas is the one written molecule, though some would condense or form larger ones."], "values": [{"quantity": "energy to take up the last ligand", "definition": "[the starting surface] + TMEDA → [the surface with 1 TMEDA on its Zn atom]", "eV": {"r²SCAN+rVV10": -1.1, "HSE06-D3(BJ)": -1.01, "rev-vdW-DF2": -0.94, "RPBE": 0.4, "ωB97M-V": -1.19}, "agreement": "The 4 methods with dispersion agree on the sign, and span 0.25 eV, or 23% of r²SCAN+rVV10's value. RPBE, without dispersion, has the opposite sign to r²SCAN+rVV10."}, {"quantity": "energy for the atom to leave with its ligands", "definition": "[the surface with 1 TMEDA on its Zn atom] → [the surface without its Zn atom and 2 Cl] + ZnCl₂(TMEDA)", "eV": {"r²SCAN+rVV10": 1.7, "HSE06-D3(BJ)": 1.78, "rev-vdW-DF2": 1.48, "RPBE": -0.25, "ωB97M-V": 1.77}, "agreement": "The 4 methods with dispersion agree on the sign, and span 0.30 eV, or 18% of r²SCAN+rVV10's value. RPBE, without dispersion, has the opposite sign to r²SCAN+rVV10."}, {"quantity": "energy for the atom to leave as its plain halide", "definition": "[the starting surface] → [the surface without its Zn atom and 2 Cl] + ZnCl₂", "eV": {"r²SCAN+rVV10": 2.59, "HSE06-D3(BJ)": 2.62, "rev-vdW-DF2": 2.22, "RPBE": 1.17, "ωB97M-V": 2.52}, "agreement": "The 4 methods with dispersion agree on the sign, and span 0.40 eV, or 15% of r²SCAN+rVV10's value. RPBE, without dispersion, has the same sign as r²SCAN+rVV10."}, {"quantity": "energy of the whole removal from this site", "definition": "[the starting surface] + TMEDA → [the surface without its Zn atom and 2 Cl] + ZnCl₂(TMEDA)", "eV": {"r²SCAN+rVV10": 0.6, "HSE06-D3(BJ)": 0.77, "rev-vdW-DF2": 0.54, "RPBE": 0.15, "ωB97M-V": 0.58}, "agreement": "The 4 methods with dispersion agree on the sign, and span 0.23 eV, or 38% of r²SCAN+rVV10's value. RPBE, without dispersion, has the same sign as r²SCAN+rVV10."}, {"quantity": "energy of the vacancy's healing", "definition": "[the surface without its Zn atom and 2 Cl] → [the surface without its Zn atom and 2 Cl, with its other metal atoms free to change sites]", "eV": {"r²SCAN+rVV10": -0.78, "HSE06-D3(BJ)": -0.8, "rev-vdW-DF2": -0.72, "RPBE": -0.49, "ωB97M-V": -0.75}, "agreement": "The 4 methods with dispersion agree on the sign, and span 0.08 eV, or 10% of r²SCAN+rVV10's value. RPBE, without dispersion, has the same sign as r²SCAN+rVV10."}, {"quantity": "energy of the whole removal from the bulk crystal", "definition": "[one Zn atom's share of the bulk crystal] + TMEDA → ZnCl₂(TMEDA)", "eV": {"r²SCAN+rVV10": -0.37, "HSE06-D3(BJ)": -0.23, "rev-vdW-DF2": -0.38, "RPBE": -0.58, "ωB97M-V": -0.37}, "agreement": "The 4 methods with dispersion agree on the sign, and span 0.15 eV, or 41% of r²SCAN+rVV10's value. RPBE, without dispersion, has the same sign as r²SCAN+rVV10."}], "notes": ["The energies of leaving and removal are to the vacancy at the atom's own site. Adding the energy of healing gives them once its neighbours have moved."], "states": {"about": "All of these are r²SCAN+rVV10's, unless a key names another method. An atom's number is its place in the cell, and a bonded neighbour is any atom within about 1.3 times the sum of the covalent radii. A slab's gap and edges are those of the whole thin slab at its k-points, surface states and underside included, so they aren't the material's own. Where a molecule has no bound empty level, its LUMO is a state of its box. The dipole is the whole cell's, and is positive where its positive end is on top. Numbers differ from state to state. Positions are those of the reacting atom, its ligands and their bonded neighbours, or of the atoms around a vacancy, with the vacuum along +z.", "each": [{"state": "the starting surface", "formula": "Zn₂₄Cl₄₈", "bonded_neighbours_Å": {"Zn21": "Cl45 2.27, Cl48 2.27, Cl63 2.29, Cl62 2.31"}, "bonds_that_tie_it_to_the_surface_Å": {"Zn21": [2.27, 2.27, 2.29, 2.31]}, "bader_charges_e": {"Zn21": 1.19}, "gap_eV": {"r²SCAN+rVV10": 3.82, "HSE06-D3(BJ)": 4.74}, "band_edges_from_the_vacuum_eV": {"r²SCAN+rVV10": {"highest_filled": -7.2, "lowest_empty": -3.38}, "HSE06-D3(BJ)": {"highest_filled": -7.83, "lowest_empty": -3.09}}, "dipole_e_Å": 0.49, "positions_Å": "Zn21 11.65 11.70 14.50; Cl45 13.78 12.43 14.23; Cl48 10.77 11.55 12.42; Cl62 10.35 13.33 15.52; Cl63 11.75 9.76 15.71"}, {"state": "the surface with 1 TMEDA on its Zn atom", "formula": "Zn₂₄C₆H₁₆N₂Cl₄₈", "other_starts_relaxed_by_dft_lie_higher_by_eV": [0.05, 0.19, 0.28], "bonded_neighbours_Å": {"Zn21": "N73 2.19, N78 2.38, Cl63 2.42, Cl62 2.43, Cl48 2.53, Cl45 2.72"}, "bonds_that_tie_it_to_the_surface_Å": {"Zn21": [2.42, 2.43, 2.53, 2.72]}, "ligands'_bonds_to_metal_atoms_Å": ["TMEDA: N73–Zn21 2.19, N78–Zn21 2.38"], "rise_from_its_starting_place_Å": 1.22, "bader_charges_e": {"Zn21": 1.23, "N73": -1.05, "N78": -1.04, "sum over the ligands": 0.22}, "gap_eV": {"r²SCAN+rVV10": 3.85, "HSE06-D3(BJ)": 4.77}, "band_edges_from_the_vacuum_eV": {"r²SCAN+rVV10": {"highest_filled": -6.06, "lowest_empty": -2.22}, "HSE06-D3(BJ)": {"highest_filled": -6.7, "lowest_empty": -1.92}}, "dipole_e_Å": 1.63, "positions_Å": "Zn21 11.29 11.80 15.73; Cl45 13.62 12.43 14.46; Cl48 10.74 11.77 13.25; Cl62 10.36 14.05 15.70; Cl63 11.72 9.43 15.79; N73 12.46 12.15 17.54; C74 12.79 13.58 17.72; C75 13.73 11.40 17.60; C76 11.59 11.69 18.65; C77 10.14 12.06 18.45; N78 9.56 11.35 17.29; C79 9.30 9.94 17.65; C80 8.24 11.93 16.96; H81 13.33 13.94 16.84; H82 11.89 14.18 17.83; H83 13.41 13.70 18.61; H84 13.55 10.34 17.41; H85 14.19 11.53 18.58; H86 14.41 11.78 16.84; H87 11.95 12.12 19.60; H88 11.70 10.61 18.72; H89 9.57 11.82 19.36; H90 10.03 13.13 18.27; H91 8.55 9.89 18.45; H92 8.93 9.41 16.78; H93 10.21 9.44 17.98; H94 7.55 11.78 17.80; H95 8.34 12.99 16.76; H96 7.84 11.43 16.08"}, {"state": "TMEDA", "formula": "C₆H₁₆N₂", "bader_charges_e": {"N6": -1.03}}, {"state": "the surface without its Zn atom and 2 Cl", "formula": "Zn₂₃Cl₄₆", "other_starts_relaxed_by_dft_lie_higher_by_eV": [0.04, 0.05, 0.1, 0.15, 0.31], "bonded_neighbours_Å": {"Cl47": "Zn15 2.44, Zn20 2.44, Zn19 2.46", "Cl44": "Zn15 2.26, Zn16 2.30", "Zn15": "Cl40 2.25, Cl41 2.26, Cl44 2.26, Cl47 2.44", "Zn19": "Cl57 2.24, Cl51 2.25, Cl55 2.25, Cl47 2.46", "Zn16": "Cl39 2.25, Cl60 2.26, Cl44 2.30, Cl59 2.32", "Zn11": "Cl38 2.26, Cl45 2.29, Cl58 2.29, Cl35 2.30", "Cl60": "Zn16 2.26, Zn9 2.28", "Zn9": "Cl33 2.26, Cl60 2.28, Cl42 2.30, Cl56 2.31"}, "gap_eV": {"r²SCAN+rVV10": 3.77, "HSE06-D3(BJ)": 4.7}, "dipole_e_Å": 0.41, "positions_Å": "Zn9 18.07 11.44 13.93; Zn11 4.97 19.63 13.51; Zn15 12.40 14.30 13.36; Zn16 15.79 14.43 14.36; Zn19 8.75 14.84 13.84; Cl44 13.97 13.02 14.37; Cl47 10.38 13.01 13.81; Cl60 17.35 13.09 15.32"}, {"state": "ZnCl₂(TMEDA)", "formula": "ZnC₆H₁₆N₂Cl₂", "bonded_neighbours_Å": {"Zn1": "N9 2.15, N4 2.15, Cl3 2.17, Cl2 2.17"}, "bader_charges_e": {"Zn1": 1.15, "Cl2": -0.68, "Cl3": -0.68, "N4": -1.06, "N9": -1.06}, "homo_lumo_gap_eV": {"r²SCAN+rVV10": 5.85, "HSE06-D3(BJ)": 6.24}, "positions_Å": "Zn1 9.53 8.16 8.12; Cl2 10.51 8.76 6.28; Cl3 8.56 6.31 8.73; N4 8.22 9.77 8.72; C5 6.82 9.32 8.81; C6 8.31 10.90 7.78; C7 8.73 10.14 10.05; C8 10.25 10.13 10.08; N9 10.79 8.79 9.75; C10 12.19 8.90 9.33; C11 10.68 7.88 10.89; H12 6.47 9.05 7.82; H13 6.77 8.44 9.45; H14 6.19 10.12 9.21; H15 7.69 11.73 8.12; H16 9.34 11.23 7.68; H17 7.98 10.57 6.80; H18 8.36 11.13 10.35; H19 8.34 9.41 10.76; H20 10.65 10.83 9.34; H21 10.61 10.46 11.06; H22 12.57 7.90 9.09; H23 12.81 9.32 10.13; H24 12.26 9.51 8.44; H25 9.65 7.77 11.20; H26 11.29 8.25 11.73; H27 11.03 6.89 10.60"}, {"state": "ZnCl₂", "formula": "ZnCl₂", "bonded_neighbours_Å": {"Zn1": "Cl3 2.05, Cl2 2.05"}, "bader_charges_e": {"Zn1": 1.09, "Cl3": -0.55}}, {"state": "the surface without its Zn atom and 2 Cl, with its other metal atoms free to change sites", "formula": "Zn₂₃Cl₄₆", "other_starts_relaxed_by_dft_lie_higher_by_eV": [0.44, 0.49], "bonded_neighbours_Å": {"Zn15": "Cl60 2.26, Cl59 2.27, Cl39 2.27, Cl40 2.28", "Cl60": "Zn20 2.25, Zn15 2.26", "Cl59": "Zn15 2.27, Zn19 2.27", "Zn20": "Cl60 2.25, Cl47 2.27, Cl49 2.27, Cl46 2.28", "Zn11": "Cl43 2.25, Cl45 2.27, Cl52 2.28, Cl56 2.31", "Cl45": "Zn10 2.27, Zn11 2.27", "Zn14": "Cl48 2.27, Cl38 2.28, Cl61 2.30, Cl58 2.31", "Zn10": "Cl51 2.25, Cl32 2.26, Cl45 2.27, Cl33 2.27"}, "gap_eV": {"r²SCAN+rVV10": 3.81, "HSE06-D3(BJ)": 4.74}, "dipole_e_Å": 0.57}]}, "run_times": ["r²SCAN+rVV10 relaxation in our DFT code, with the learned potential PET-MAD choosing the steps, 15 runs (69 to 96 atoms): 26 to 749 s each on 16 vCPUs (AMD EPYC, Intel Xeon).", "r²SCAN+rVV10 single point in our DFT code, with a search for lower electronic states, 15 runs (69 to 96 atoms): 45 to 222 s each on 16 vCPUs (AMD EPYC, AMD EPYC 9755, Intel Xeon, Intel Xeon 6975P-C).", "search for low forms with the learned potential PET-MAD and D3(BJ), 5 runs (69 to 96 atoms): 758 to 3,080 s each on 16 vCPUs (AMD EPYC, Intel Xeon).", "search for low forms with the learned potential PET-MAD and D3(BJ) (72 atoms): 1,075 s on 32 vCPUs (AMD EPYC).", "rev-vdW-DF2 single point in our DFT code, with a search for lower electronic states, 4 runs (69 to 96 atoms): 39 to 77 s each on 16 vCPUs (AMD EPYC, Intel Xeon).", "RPBE single point in our DFT code, with a search for lower electronic states, 4 runs (69 to 96 atoms): 20 to 52 s each on 16 vCPUs (AMD EPYC, Intel Xeon).", "HSE06-D3(BJ) single point in our DFT code, with a search for lower electronic states (72 atoms): 16 s on one H100.", "ωB97M-V single point in our DFT code, with a search for lower electronic states, 2 runs (69 to 72 atoms): 34 to 36 s each on one H200.", "HSE06-D3(BJ) single point in our DFT code, with a search for lower electronic states, 2 runs (69 to 96 atoms): 200 to 282 s each on 16 vCPUs (AMD EPYC).", "a run of our DFT code that needed more memory (96 atoms): 1,492 s on 16 vCPUs (Intel Xeon).", "ωB97M-V single point in our DFT code, with a search for lower electronic states (96 atoms): 588 s on 32 vCPUs (AMD EPYC).", "search for a molecule's low forms with the learned potential OrbMol-v2, 3 runs (3 to 27 atoms): 17 to 83 s each on 8 vCPUs (AMD EPYC).", "r²SCAN+rVV10 relaxation of a molecule in our DFT code, with the learned potential OrbMol-v2 choosing the steps, 3 runs (3 to 27 atoms): 16 to 79 s each on 16 vCPUs (AMD EPYC).", "r²SCAN+rVV10 single point of a molecule in our DFT code, with a search for lower electronic states, 2 runs (3 to 24 atoms): 41 to 62 s each on 8 vCPUs (AMD EPYC).", "rev-vdW-DF2 single point of a molecule in our DFT code, with a search for lower electronic states, 2 runs (3 to 24 atoms): 23 to 32 s each on 8 vCPUs (AMD EPYC).", "RPBE single point of a molecule in our DFT code, with a search for lower electronic states, 2 runs (3 to 24 atoms): 10 to 18 s each on 8 vCPUs (AMD EPYC).", "HSE06-D3(BJ) single point of a molecule in our DFT code, with a search for lower electronic states, 2 runs (24 to 27 atoms): 14 s each on one H200.", "ωB97M-V single point of a molecule in our DFT code, with a search for lower electronic states, 2 runs (24 to 27 atoms): 19 to 26 s each on one H200.", "ωB97M-V single point in our DFT code, with a search for lower electronic states (69 atoms): 724 s on 16 vCPUs (AMD EPYC).", "r²SCAN+rVV10 single point of a molecule in our DFT code, with a search for lower electronic states (27 atoms): 88 s on 16 vCPUs (AMD EPYC).", "rev-vdW-DF2 single point of a molecule in our DFT code, with a search for lower electronic states (27 atoms): 41 s on 16 vCPUs (Intel Xeon).", "RPBE single point of a molecule in our DFT code, with a search for lower electronic states (27 atoms): 15 s on 16 vCPUs (AMD EPYC).", "HSE06-D3(BJ) single point of a molecule in our DFT code, with a search for lower electronic states (3 atoms): 24 s on 8 vCPUs (AMD EPYC).", "ωB97M-V single point of a molecule in our DFT code, with a search for lower electronic states (3 atoms): 72 s on 8 vCPUs (AMD EPYC).", "HSE06-D3(BJ) single point in our DFT code, with a search for lower electronic states (69 atoms): 14 s on one H200.", "r²SCAN+rVV10 single point of the bulk crystal in our DFT code, with a search for lower electronic states (12 atoms): 8 s on 16 vCPUs (AMD EPYC).", "rev-vdW-DF2 single point of the bulk crystal in our DFT code, with a search for lower electronic states (12 atoms): 7 s on 16 vCPUs (AMD EPYC).", "RPBE single point of the bulk crystal in our DFT code, with a search for lower electronic states (12 atoms): 6 s on 16 vCPUs (AMD EPYC).", "HSE06-D3(BJ) single point of the bulk crystal in our DFT code, with a search for lower electronic states (12 atoms): 15 s on one H200.", "ωB97M-V single point of the bulk crystal in our DFT code, with a search for lower electronic states (12 atoms): 20 s on one H200."]}